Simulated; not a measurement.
{"formula": "Ti3MnPd4", "space_group": "P4/mmm", "property": "relaxed structure and formation energy", "method": {"name": "r²SCAN", "program": "dft", "known_error": "On magnetic metals in our tests, it missed measured formation enthalpies by 0.08 eV per atom and volumes by 2% on average. Its competing phases and elements may have used any of our builds. Put on one zero, their energies agreed within 0.13 meV per atom in nine of ten, but about one magnetic run in fifty ended in another state."}, "notes": ["A learned potential took the relaxation's first steps, and DFT finished it. No distortion of lower symmetry was looked for, except any that an order of spins or orbitals brings, so the crystal may be unstable against one.", "The hull is built from a list of measured and predicted phases of these elements, in the same method. Most of those were relaxed by a learned potential and then loosely by DFT, which in a few left the potential's cell as it was.", "In our tests the cohesive energies of 22 transition metals missed by 0.4 eV per atom on average, and a compound carries its elements' errors in proportion.", "The states at the Fermi level are averaged over about 0.1 eV.", "A label such as Ti1 counts that element's sites, in the structure's order.", "The formation energy is relative to ω-Ti (lower in r²SCAN than its usual form), antiferromagnetic δ-Mn (lower in r²SCAN than its usual form) and fcc Pd (ferromagnetic in r²SCAN, unlike the real metal; the moments lower that metal by about 10 meV per Pd atom).", "Our list of phases has no other structure of this formula, so none was compared.", "r²SCAN can give a metal moments that are too large, or that the real one lacks, and can choose the wrong order."], "caution": "Some of these results are doubtful; see the notes after them.", "values": {"formation_energy_eV_per_atom": -0.514, "energy_above_hull_meV_per_atom": 38, "cohesive_energy_eV_per_atom": 4.72, "band_gap_eV": 0.0, "states_at_fermi_level_per_eV_per_atom": 0.83, "unenhanced_sommerfeld_coefficient_mJ_per_K2_per_mol_of_atoms": 1.95, "density_g_per_cm3": 8.48, "volume_Å3_per_atom": 15.28, "magnetic_order": "ferrimagnetic", "kind_of_order_is_decided_in_this_method": false, "net_moment_μB_per_formula_unit": 2.09, "dimensions_of_bonding": 3, "is_polar": false, "nearest_neighbours_Å": {"Ti–Pd": 2.61, "Ti–Mn": 2.76}, "neighbours": {"Ti1": "10 Pd (8 at 2.67 and 2 at 3.04 Å) and 4 Ti at 3.23 Å", "Ti2": "5 Pd (4 at 2.61 and 1 at 2.92 Å), 4 Mn at 2.76 Å and 5 Ti (1 at 3.10 and 4 at 3.23 Å)", "Mn": "8 Ti at 2.76 Å, 2 Pd at 2.81 Å and 4 Mn at 3.23 Å", "Pd1": "5 Ti (4 at 2.61 and 1 at 3.04 Å), 1 Mn at 2.81 Å and 4 Pd at 2.83 Å", "Pd2": "5 Ti (4 at 2.67 and 1 at 2.92 Å) and 5 Pd (1 at 2.75 and 4 at 2.83 Å)"}, "lowest_mixture_of_other_formulas": [{"formula": "Ti2Pd3", "space_group": "Cmcm", "share_of_atoms": 0.469, "formation_energy_eV_per_atom": -0.616, "structure_is_from": "the Materials Project"}, {"formula": "Ti2Pd", "space_group": "I4/mmm", "share_of_atoms": 0.281, "formation_energy_eV_per_atom": -0.453, "structure_is_from": "the Materials Project"}, {"formula": "MnPd", "space_group": "P4/mmm", "share_of_atoms": 0.25, "formation_energy_eV_per_atom": -0.544, "structure_is_from": "the Materials Project"}], "energy_above_that_mixture_meV_per_atom": 38}, "structure": {"cell": {"a": 3.233, "c": 11.695}, "sites": [["Ti", "1a", 0, 0, 0], ["Ti", "2h", 0.5, 0.5, 0.3676], ["Mn", "1b", 0, 0, 0.5], ["Pd", "2g", 0, 0, 0.2596], ["Pd", "2h", 0.5, 0.5, 0.1175]], "relaxed_in": "r²SCAN", "before_relaxation": {"source": "a calculated one, made by putting other elements into a structure from the Materials Project or the Crystallography Open Database and relaxing it with the learned potential PET-OMat", "space_group": "P4/mmm", "cell": {"a": 3.143, "c": 12.2}, "sites": [["Ti", "1a", 0, 0, 0], ["Ti", "2h", 0.5, 0.5, 0.3819], ["Mn", "1b", 0, 0, 0.5], ["Pd", "2g", 0, 0, 0.2643], ["Pd", "2h", 0.5, 0.5, 0.1176]]}}, "notes_on_the_results": {"notes": ["In a separate calculation of its elastic constants at 0 K, a strain lowered the structure's energy, so it came out mechanically unstable. These values are for it undistorted.", "The magnetic order is undecided, since the lowest states are too close to rank with confidence."]}, "run_times": {"relaxation_and_ground_state": ["r²SCAN single point, 2 runs (8 atoms, spin-polarised): 17 s (72 k-points) and 31 s (256 k-points, light settings) on 4 vCPUs (AMD EPYC).", "r²SCAN relaxation, 3 runs (spin-polarised): from 15 s (8 atoms, 324 k-points, 7 steps) to 35 s (16 atoms, 144 k-points, 7 steps) on 16 vCPUs (AMD EPYC), summing to 73 s.", "r²SCAN single point, 6 runs (spin-polarised): from 15 s (8 atoms, 256 k-points, light settings) to 33 s (8 atoms, 968 k-points) on 4 vCPUs (AMD EPYC), summing to 2.7 min.", "r²SCAN single point, 6 runs (spin-polarised): from 13 s (16 atoms, 128 k-points, light settings) to 36 s (32 atoms, 64 k-points, light settings) on 16 vCPUs (AMD EPYC), summing to 2.6 min.", "r²SCAN single point with band energies (8 atoms, 968 k-points, bands at 164 k-points, spin-polarised): 16 s on 16 vCPUs (AMD EPYC).", "Together these used 80 vCPU-minutes."]}}